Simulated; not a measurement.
{"formula": "Na2NiO3", "space_group": "Fddd", "property": "effective masses", "method": {"name": "r²SCAN+U without spin–orbit coupling or phonons, as the bare bands' conductivity masses, averaged over each edge's carriers at 300 K", "program": "The DFT code and BoltzTraP2 26.3.1"}, "notes": ["A carrier's mass is the harmonic mean over directions.", "The distance to the next band is the least at one k-point, among the states within 0.1 eV of the edge.", "Coordinates of k are in the reciprocal axes of the conventional cell.", "The remaining notes are on the crystal's structure and ground state.", "In a compound of low-spin Fe, Co or Ni without moments, the gap in r²SCAN+U can be too wide as well as too narrow."], "caution": "Some of these results are doubtful; see the notes after them.", "structure": {"origin_choice": 2, "cell": {"a": 6.253, "b": 8.578, "c": 17.617}, "sites": [["Na", "16g", 0.125, 0.125, 0.0473], ["Na", "16g", 0.125, 0.125, 0.3688], ["Ni", "16g", 0.125, 0.125, 0.5413], ["O", "16e", 0.4308, 0.125, 0.125], ["O", "32h", 0.0995, 0.3497, 0.7181]], "relaxed_in": "r²SCAN+U (U = 2.4 eV on Ni)", "starting_structure": "a guess, made by putting other elements into another crystal's structure, and relaxing or resizing it with learned potentials"}, "values": {"electron_mass_mₑ": 3.6, "electron_masses_by_direction_mₑ": {"along c": 2.9, "along b": 3.7, "along a": 4.6}, "electron_density_of_states_mass_mₑ": 5.4, "effective_density_of_conduction_states_at_300_K_per_cm3": 3.2e+20, "conduction_bottom_at": "near k = (0.6, 0, 0)", "distance_to_the_next_conduction_band_eV": 0.04, "hole_mass_mₑ": 12, "hole_masses_by_direction_mₑ": {"along c": 10, "along b": 11, "along a": 16}, "hole_density_of_states_mass_mₑ": 16, "effective_density_of_valence_states_at_300_K_per_cm3": 1.6e+21, "valence_top_at": "near k = (0, 0.22, 0)", "distance_to_the_next_valence_band_eV": 0.0}, "ground_state": {"method": "r²SCAN+U", "program": "dft", "energy_above_hull_meV_per_atom": 30, "magnetic_order": "none"}, "notes_on_the_results": {"notes": ["HSE06 puts the valence top at Γ, so the holes' masses may differ from these.", "The gap of these bands, 1.50 eV, is well under HSE06's with spin–orbit coupling, 2.52, but HSE06 can overstate the gaps of such compounds, so either may be the nearer.", "The remaining notes are on the crystal's structure and ground state.", "Another structure of this formula, one from the Materials Project in space group C2/m, lies 8 meV per atom below the crystal."], "on_the_method": {"known_error": "We have no test on bands as narrow as its electrons' and holes', whose masses depend strongly on the functional and the U, and whose real carriers often hop as small polarons."}}, "run_times": {"this_property": ["r²SCAN+U single point with band energies, 7 runs (24 atoms, 189 k-points): from 9 s (bands at 6 k-points) to 51 s (bands at 320 k-points) on 16 vCPUs (Intel Xeon), summing to 3.1 min.", "BoltzTraP2, band interpolation and Boltzmann transport (24 atoms, 15 bands, 483 irreducible k-points): 20 s on 4 vCPUs (AMD EPYC).", "Together these used 50 vCPU-minutes."]}}